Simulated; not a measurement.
{"formula": "Ni2Rh4Pt3", "space_group": "C2/m", "property": "Bader charges", "method": {"name": "r²SCAN, with Bader's analysis of the density", "program": "our DFT code", "known_error": "In our tests on over 100 crystals, our DFT code's and VASP's mean charges of an element differed by 0.01 e in the median, and by about 0.3 e at most, in perchlorates, where our DFT code's match a calculation with all the electrons."}, "notes": ["A Bader charge is not an oxidation state: in a salt it's usually smaller, and in an alloy it also counts how the atoms share the space.", "Our own script averages the atoms' charges, and gives any maximum of the density on a bond between two like atoms of a non-metal or metalloid to those atoms.", "Electrons between the atoms, as in an electride, count as an atom's unless the density has a maximum there.", "The values leave out spin–orbit coupling.", "The remaining notes are on the crystal's structure and ground state.", "The magnetic orders were compared without spin–orbit coupling, which is strong on Rh, and can change which is lowest.", "r²SCAN can give a metal moments that are too large, or that the real one lacks, and can choose the wrong order."], "structure": {"cell": {"a": 11.44, "b": 3.797, "c": 6.007, "beta": 108.46}, "sites": [["Ni", "4i", 0.3305, 0, 0.9993], ["Rh", "4i", 0.2213, 0, 0.3302], ["Rh", "4i", 0.4424, 0, 0.6682], ["Pt", "2a", 0, 0, 0], ["Pt", "4i", 0.1154, 0, 0.6751]], "relaxed_in": "r²SCAN", "starting_structure": "a calculated one from the Alexandria database"}, "values": {"mean_charges_e": {"Ni": 0.37, "Rh": 0.08, "Pt": -0.35}, "mean_basin_volumes_Å3": {"Ni": 10.3, "Rh": 13.7, "Pt": 16.1}}, "ground_state": {"method": "r²SCAN", "program": "our DFT code", "energy_above_hull_meV_per_atom": 38, "magnetic_order": "ferromagnetic"}, "run_times": {"this_property": ["Our DFT code, r²SCAN single point with Bader charges (9 atoms, 864 k-points, spin-polarised): 95 s on 16 vCPUs (AMD EPYC)."]}}